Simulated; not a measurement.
{"formula": "BaMg2Au", "space_group": "Cmcm", "property": "relaxed structure and formation energy", "method": {"name": "r²SCAN", "program": "our DFT code", "known_error": "On alloys and other crystals with few anions or none in our tests, it missed measured formation enthalpies by 0.05 eV per atom and volumes by 1.5% on average. Its competing phases and elements may have used any of our builds. Put on one zero, their energies agreed within 0.13 meV per atom in nine of ten, but about one magnetic run in fifty ended in another state."}, "notes": ["A learned potential took the relaxation's first steps, and DFT finished it. No distortion of lower symmetry was looked for, except any that an order of spins or orbitals brings, so the crystal may be unstable against one.", "The values with spin–orbit coupling rest on a further run, with no atom moved. All the others leave it out. In our tests on six compounds, our DFT code and VASP differed by 0.01 eV per atom on average in the coupling's effect on the formation energy.", "The hull is built from a list of measured and predicted phases of these elements, in the same method. Most of those were relaxed by a learned potential and then loosely by DFT, which in a few left the potential's cell as it was.", "In our tests the cohesive energies of 22 transition metals missed by 0.4 eV per atom on average, and a compound carries its elements' errors in proportion.", "The states at the Fermi level are averaged over about 0.1 eV.", "The formation energy is relative to bcc Ba, hcp Mg and fcc Au.", "Our list of phases has no other structure of this formula, so none was compared."], "structure": {"cell": {"a": 4.515, "b": 11.964, "c": 8.431}, "sites": [["Ba", "4c", 0, 0.0481, 0.25], ["Mg", "8f", 0, 0.3264, 0.0611], ["Au", "4c", 0, 0.7716, 0.25]], "relaxed_in": "r²SCAN", "before_relaxation": {"source": "a calculated one from the Open Quantum Materials Database", "space_group": "Cmcm", "cell": {"a": 4.523, "b": 11.955, "c": 8.427}, "sites": [["Ba", "4c", 0, 0.0501, 0.25], ["Mg", "8f", 0, 0.3308, 0.0599], ["Au", "4c", 0, 0.771, 0.25]]}}, "values": {"formation_energy_eV_per_atom": -0.483, "energy_above_hull_meV_per_atom": 0, "cohesive_energy_eV_per_atom": 2.7, "band_gap_eV": 0.0, "states_at_fermi_level_per_eV_per_atom": 0.57, "unenhanced_sommerfeld_coefficient_mJ_per_K2_per_mol_of_atoms": 1.34, "density_g_per_cm3": 5.58, "volume_Å3_per_atom": 28.46, "magnetic_order": "none", "formation_energy_with_spin_orbit_eV_per_atom": -0.495, "band_gap_with_spin_orbit_eV": 0.0, "states_at_fermi_level_with_spin_orbit_per_eV_per_atom": 0.57, "dimensions_of_bonding": 3, "is_polar": false, "nearest_neighbours_Å": {"Mg–Au": 2.84, "Ba–Au": 3.31}, "neighbours": {"Ba": "3 Au (1 at 3.31 and 2 at 3.50 Å) and 10 Mg (2 at 3.69, 4 at 3.77 and 4 at 3.83 Å)", "Mg": "3 Au (2 at 2.84 and 1 at 2.87 Å), 3 Mg (2 at 3.08 and 1 at 3.19 Å) and 5 Ba (1 at 3.69, 2 at 3.77 and 2 at 3.83 Å)", "Au": "6 Mg (4 at 2.84 and 2 at 2.87 Å) and 3 Ba (1 at 3.31 and 2 at 3.50 Å)"}, "lowest_mixture_of_other_formulas": [{"formula": "BaMg4Au2", "space_group": "P4_2/mnm", "share_of_atoms": 0.438, "formation_energy_eV_per_atom": -0.519, "structure_is_from": "Alexandria"}, {"formula": "BaMgAu", "space_group": "P4/nmm", "share_of_atoms": 0.375, "formation_energy_eV_per_atom": -0.582, "structure_is_from": "OQMD"}, {"formula": "BaMg2", "space_group": "P6_3/mmc", "share_of_atoms": 0.188, "formation_energy_eV_per_atom": -0.097, "structure_is_from": "the Materials Project"}], "energy_above_that_mixture_meV_per_atom": -19}, "notes_on_the_results": {"notes": ["The relaxed crystal is itself among the listed phases, one from OQMD.", "No moments survive from a start with parallel spins."]}, "run_times": {"relaxation_and_ground_state": ["The learned potential PET-MAD, first guess at the structure, which DFT may not use (8 atoms): 15 s on 4 vCPUs (AMD EPYC).", "Our DFT code, r²SCAN single point, 4 runs (8 atoms): from 10 s (144 k-points, light settings) to 21 s (432 k-points) on 4 vCPUs (AMD EPYC), summing to 68 s.", "Our DFT code, r²SCAN relaxation (8 atoms, 162 k-points, 5 steps): 9 s on 16 vCPUs (AMD EPYC).", "Our DFT code, r²SCAN single point with band energies (8 atoms, 240 k-points, bands at 172 k-points): 9 s on 16 vCPUs (AMD EPYC).", "Our DFT code, r²SCAN single point with density of states (8 atoms, 96 k-points, 768-point k-mesh for the density of states): 8 s on 16 vCPUs (AMD EPYC).", "Our DFT code, r²SCAN+SOC single point with density of states (8 atoms, 96 k-points, 768-point k-mesh for the density of states): 24 s on 16 vCPUs (AMD EPYC).", "Together these used 19 vCPU-minutes."]}}